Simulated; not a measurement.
{"formula": "Pt2Sc2O7", "space_group": "Fd-3m", "property": "vacancy", "of": {"defect": "Sc vacancy", "charge": 0}, "method": {"name": "r²SCAN supercell, relaxed in a fixed cell", "program": "dft", "known_error": "In 25 pure metals the vacancy's energy was 0.3 eV from the measured one on average and up to 1.1 eV off, and five vacancies other than O's in compounds with a gap were 0.2 to 1.1 eV too low; no alloy or metallic compound was checked, and of magnetic compounds only two oxides, whose O vacancies were 0.3 and 0.9 eV too high."}, "notes": ["It is in a supercell of 132 atoms that repeats every 12.1 Å.", "In the compound the chemical potential of Sc is at most its element's, and wherever it is lower, the vacancy costs less by as much.", "Only the neutral defect was calculated, though in a crystal with a gap a charged one may cost less.", "The values leave out spin–orbit coupling.", "The remaining notes are on the crystal's structure and ground state.", "In our tests on compounds of Rh, Ir, Pd, Pt or Au with oxygen or a halogen, the gap in r²SCAN was typically 30 to 50% narrower than HSE06's, which may itself be too wide."], "caution": "Some of these results are doubtful; see the notes after them.", "structure": {"origin_choice": 2, "cell": {"a": 9.86}, "sites": [["Pt", "16c", 0, 0, 0], ["Sc", "16d", 0.5, 0.5, 0.5], ["O", "8b", 0.375, 0.375, 0.375], ["O", "48f", 0.3486, 0.125, 0.125]], "relaxed_in": "r²SCAN", "starting_structure": "a calculated one from the Materials Project"}, "values": {"formation_energy_with_its_atom_put_in_its_element_eV": 11.93, "the_same_with_no_atom_moved_eV": 14.21, "element_as": "hcp Sc (space group P6_3/mmc, ferromagnetic in r²SCAN, unlike the real metal; the moments lower that metal by about 40 meV per Sc atom)", "change_of_net_moment_muB": 3.0}, "ground_state": {"method": "r²SCAN", "program": "dft", "energy_above_hull_meV_per_atom": 0, "magnetic_order": "none"}, "notes_on_the_results": {"notes": ["Relaxing moves the nearest atoms: 8 O by 0.24 Å outwards on average.", "The crystal's gap in r²SCAN is 2.18 eV, and the vacancy leaves 3.0 empty states in it, about 0.4 eV above the valence band.", "Many real oxides, nitrides and halides trap a hole on one or two anions beside a cation's vacancy, and a functional without exact exchange tends to spread it. So such a vacancy's empty levels may lie much deeper in the gap, and nothing here shows that it is a shallow acceptor.", "A learned potential (PET-OMat) gave DFT its first guess, and found no other low minimum by pushing the atoms around this vacancy. Six further starting structures for DFT had a new bond between two of the vacancy's anions, or one anion moved into the empty site. Those gave no clearly lower form. Also relaxed: the same site from a starting structure with an anion in the empty site, 3.18 eV higher (its largest move is O's 1.64 Å and its shortest new contact is O–O at 1.45 Å)."]}, "run_times": {"this_property": ["The learned potential PET-OMat, relaxations of a supercell with a vacancy (131 atoms, 1 defect position): 76 s on 16 vCPUs (Intel Xeon).", "r²SCAN relaxation in a fixed cell, 15 runs (5 k-points): from 35 s to 5.6 min (both of those: 131 atoms, spin-polarised, 4 steps) on 16 vCPUs, summing to 33 min.", "r²SCAN single point, 28 runs (131 atoms, spin-polarised): from 25 s to 7.0 min (both of those: 5 k-points) on 16 vCPUs, summing to 66 min.", "r²SCAN single point, 2 runs (22 atoms): 21 s (30 k-points) and 45 s (108 k-points) on 4 vCPUs (Intel Xeon).", "Together these used 27 vCPU-hours.", "Its runs, timed or not, include those on the perfect crystal, but not any shared ones behind its element's energy."]}}